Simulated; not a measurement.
{"material": "amorphous Al₄₀Si₃₀Mg₂₃P₇ oxide", "family": "silicate glasses and oxynitrides", "design": {"base": "Al", "second": "Si", "second_percent": 30, "third": "Mg", "third_percent": 23, "fourth": "P", "fourth_percent": 7, "nitrogen": 0}, "nominal_atomic_percent": {"Al": 15.36, "Mg": 8.83, "O": 61.61, "P": 2.69, "Si": 11.52}, "method": "One cell of this glass, which learned potentials quenched from the melt and DFT then relaxed. One cell's values scatter about the glass's. Springs kept the hot anions from pairing. So fast a quench leaves more disorder than a real glass has, and the composition may really crystallise or unmix. VASP then calculated the cells in r²SCAN+rVV10 at one k-point, without spin. A cell counts as relaxed if no force is over 0.15 eV/Å. A learned potential proposes how the ions follow a strain or a field, and directions in which it slides are pinned. That can leave one cell's modulus a fifth too high. The moduli are Voigt's averages, an upper bound. Neighbours are counted within 1.32 times the cation's usual distance to its three nearest anions, and their means are over the cations. The mean bond length averages each kind of bond's median. The formation energy is from the elements' crystals and molecules, whose runs had their own cutoff and k-meshes, with no correction. The electrons' responses are plain r²SCAN's. The spectrum is of independent electrons on a finer mesh, with the empty bands raised by HSE06's shift. Tauc's line is fitted where α is 30,000 to 200,000 per cm, and no gap is given where it ends well below the cells' lowest transitions. The index is at 633 nm, from ε∞ in a finite field, with that spectrum's dispersion.", "check_against_measurements": {"summary": "Against measurements on dense films and bulk glasses of oxides and oxynitrides, this method's mean error, and its root-mean-square error in a change, were: density 1% low and 5% (45 cases); Young's modulus 18% low and 21% (29 cases); index 1% high and 3% (34 cases); dielectric constant κ 3% low and 37% (76 cases); Tauc gap 13% low and 23% (31 cases, and 1 with no value). Over amorphous materials of all sorts, they were 1% high and 2% for 50 bond lengths, and 1% high and 13% for 53 coordination numbers. No formation energy or thermal conductivity was compared.", "properties": {"density": {"bar": "met", "least_change_taken_as_resolved": "12%"}, "Young's modulus": {"bar": "missed, with an error in a change of 21% (23% among films), against a bar of 11% and 64% for predicting no change", "least_change_taken_as_resolved": "26%"}, "refractive index": {"bar": "missed, with an error in a change of 4.1% among films, against a bar of 3.5% and 19% for predicting no change", "least_change_taken_as_resolved": "7%"}, "dielectric constant κ": {"bar": "missed, with an error in a change of 37% (45% among films), against a bar of 15% and 90% for predicting no change", "least_change_taken_as_resolved": "57%"}, "Tauc gap": {"bar": "missed, with an error in a change of 23%, against a bar of 9% and 39% for predicting no change", "least_change_taken_as_resolved": "26%"}, "mean bond length": {"bar": "missed, with an error in a change of 2.7% among films, against a bar of 2% and 22% for predicting no change", "least_change_taken_as_resolved": "4%"}, "mean coordination number": {"bar": "missed, with an error in a change of 13% (15% among films), against a bar of 10% and 69% for predicting no change", "least_change_taken_as_resolved": "17%"}}}, "atoms_in_the_cell": {"Al": 15, "Mg": 9, "O": 63, "P": 3, "Si": 12}, "density_g_per_cm3": 2.764, "youngs_modulus_gpa": 102.559, "mean_coordination": 4.256, "mean_bond_length_angstrom": 1.781, "formation_energy_ev_per_atom": -3.032, "static_dielectric_constant": 6.535, "refractive_index": 1.585, "tauc_gap_ev": 6.103, "bulk_modulus_gpa": 80.608, "shear_modulus_gpa": 39.815, "electronic_dielectric_constant": 2.479, "hse06_gap_between_levels_at_gamma_ev": 5.825, "failures": [], "structure_from_the_learned_potential": {"cubic_cell_side_angstrom": 10.748, "positions_angstrom": {"Al": [[7.078, 5.726, 1.575], [4.282, 4.76, 2.434], [10.642, 7.413, 7.747], [2.131, 9.099, 0.198], [3.521, 0.084, 8.745], [7.025, 8.623, 0.939], [2.148, 0.526, 5.786], [6.737, 3.159, 6.579], [10.158, 1.621, 9.661], [10.681, 8.749, 5.398], [10.282, 10.601, 0.795], [7.36, 5.8, 4.593], [4.174, 6.109, 5.455], [1.794, 5.631, 0.464], [0.826, 2.749, 1.509]], "Mg": [[5.742, 2.443, 1.513], [3.433, 7.378, 2.706], [2.348, 3.428, 9.522], [9.11, 10.283, 8.099], [8.386, 6.307, 9.541], [10.041, 5.555, 2.739], [0.257, 3.092, 4.581], [2.652, 8.743, 6.448], [5.014, 5.757, 10.617]], "O": [[5.932, 10.029, 5.226], [10.123, 3.738, 1.807], [3.692, 1.842, 9.074], [4.984, 9.859, 8.966], [0.576, 4.97, 4.1], [3.303, 1.253, 4.712], [0.983, 1.823, 6.066], [2.278, 7.44, 10.424], [7.562, 9.118, 2.695], [6.137, 7.089, 1.065], [2.31, 10.317, 9.823], [6.701, 1.47, 3.644], [7.665, 3.018, 2.026], [1.906, 7.218, 3.802], [6.109, 8.03, 7.655], [8.063, 5.722, 2.992], [6.58, 7.372, 4.74], [8.282, 5.07, 0.42], [8.757, 7.832, 0.856], [7.224, 10.223, 7.866], [8.983, 2.702, 10.354], [5.54, 2.92, 7.844], [3.216, 9.026, 1.53], [9.489, 10.656, 2.352], [0.38, 7.061, 5.846], [9.979, 8.908, 7.028], [1.609, 2.196, 2.996], [9.174, 2.675, 4.214], [9.602, 5.949, 7.957], [5.86, 2.214, 10.32], [9.685, 1.394, 7.828], [0.791, 2.558, 8.765], [4.503, 5.817, 3.776], [2.568, 5.582, 5.836], [10.422, 3.808, 6.595], [3.033, 10.568, 7.108], [1.788, 3.85, 0.62], [7.95, 4.025, 7.4], [4.107, 3.053, 2.756], [3.961, 0.667, 2.257], [3.345, 5.831, 1.361], [7.082, 8.702, 9.841], [6.84, 3.921, 4.711], [1.343, 9.772, 5.325], [4.282, 4.08, 9.692], [8.411, 10.508, 4.623], [10.234, 7.596, 9.537], [5.716, 4.579, 1.435], [9.78, 8.655, 3.877], [9.568, 10.687, 9.972], [6.492, 5.911, 9.158], [5.413, 5.633, 6.633], [8.79, 5.69, 5.528], [0.261, 6.397, 1.108], [0.434, 9.051, 0.832], [1.747, 7.658, 7.861], [4.121, 6.715, 8.739], [5.774, 9.935, 1.088], [4.764, 8.867, 3.317], [1.866, 5.361, 9.342], [4.226, 7.926, 5.628], [0.39, 1.368, 0.551], [7.079, 1.535, 6.138]], "P": [[8.794, 9.698, 3.332], [6.352, 9.28, 8.619], [4.965, 2.771, 9.243]], "Si": [[6.959, 0.494, 4.973], [0.089, 2.384, 7.302], [2.513, 6.782, 8.957], [1.381, 6.158, 4.868], [4.503, 9.886, 2.021], [8.778, 3.581, 0.889], [3.197, 1.78, 3.225], [7.704, 2.824, 3.713], [5.598, 6.502, 7.985], [10.281, 7.704, 0.389], [5.497, 8.542, 4.76], [9.167, 4.87, 6.833]]}}, "structure_relaxed_by_dft": {"cubic_cell_side_angstrom": 10.739, "positions_angstrom": {"Al": [[7.07, 5.731, 1.576], [4.278, 4.75, 2.424], [10.632, 7.412, 7.739], [2.129, 9.085, 0.195], [3.523, 0.088, 8.736], [7.017, 8.624, 0.942], [2.154, 0.525, 5.778], [6.727, 3.166, 6.576], [10.15, 1.616, 9.652], [10.673, 8.74, 5.388], [10.274, 10.591, 0.799], [7.361, 5.796, 4.588], [4.175, 6.095, 5.448], [1.791, 5.628, 0.46], [0.821, 2.756, 1.515]], "Mg": [[5.752, 2.451, 1.501], [3.44, 7.363, 2.699], [2.346, 3.422, 9.519], [9.102, 10.273, 8.094], [8.387, 6.279, 9.525], [10.036, 5.565, 2.738], [0.263, 3.08, 4.576], [2.644, 8.735, 6.436], [5.011, 5.758, 10.609]], "O": [[5.925, 10.017, 5.232], [10.114, 3.747, 1.808], [3.694, 1.845, 9.066], [4.978, 9.85, 8.956], [0.577, 4.956, 4.094], [3.313, 1.27, 4.722], [0.99, 1.818, 6.062], [2.264, 7.425, 10.412], [7.54, 9.112, 2.704], [6.125, 7.091, 1.07], [2.314, 10.311, 9.817], [6.69, 1.467, 3.636], [7.662, 3.015, 2.024], [1.908, 7.209, 3.792], [6.1, 8.025, 7.652], [8.058, 5.712, 2.987], [6.577, 7.359, 4.738], [8.271, 5.074, 0.419], [8.748, 7.847, 0.867], [7.218, 10.209, 7.86], [8.98, 2.706, 10.341], [5.531, 2.932, 7.839], [3.222, 8.996, 1.517], [9.474, 10.632, 2.351], [0.385, 7.057, 5.841], [9.972, 8.905, 7.018], [1.602, 2.202, 3.004], [9.173, 2.654, 4.217], [9.605, 5.944, 7.95], [5.859, 2.222, 10.307], [9.675, 1.39, 7.815], [0.792, 2.553, 8.761], [4.496, 5.808, 3.766], [2.568, 5.571, 5.832], [10.423, 3.808, 6.59], [3.031, 10.554, 7.102], [1.789, 3.848, 0.624], [7.948, 4.027, 7.393], [4.106, 3.044, 2.743], [3.917, 0.648, 2.259], [3.346, 5.824, 1.351], [7.067, 8.701, 9.839], [6.841, 3.921, 4.713], [1.342, 9.767, 5.308], [4.277, 4.084, 9.687], [8.399, 10.5, 4.618], [10.218, 7.595, 9.528], [5.716, 4.573, 1.432], [9.757, 8.639, 3.878], [9.569, 10.676, 9.963], [6.489, 5.908, 9.159], [5.41, 5.623, 6.63], [8.793, 5.69, 5.516], [0.253, 6.387, 1.1], [0.439, 9.044, 0.832], [1.742, 7.655, 7.85], [4.116, 6.708, 8.732], [5.773, 9.943, 1.095], [4.756, 8.857, 3.32], [1.86, 5.347, 9.325], [4.218, 7.911, 5.625], [0.383, 1.371, 0.563], [7.068, 1.544, 6.133]], "P": [[8.775, 9.683, 3.334], [6.345, 9.272, 8.614], [4.962, 2.778, 9.235]], "Si": [[6.944, 0.495, 4.973], [0.091, 2.381, 7.294], [2.506, 6.77, 8.941], [1.381, 6.147, 4.861], [4.494, 9.872, 2.02], [8.772, 3.584, 0.887], [3.192, 1.78, 3.227], [7.702, 2.818, 3.714], [5.593, 6.494, 7.982], [10.268, 7.702, 0.391], [5.493, 8.53, 4.761], [9.167, 4.868, 6.822]]}}, "run_times": ["melt and quench on the learned potential PET-MAD-S 1.6 (with VASP's single points, to correct its pressure), 6 runs (97 to 102 atoms): 4,831 to 5,048 s each on 4 vCPUs (AMD EPYC).", "r²SCAN+rVV10 relaxation in VASP, 6 runs (97 to 102 atoms): 155 to 343 s each on 16 vCPUs (AMD EPYC, Intel Xeon).", "r²SCAN response to a field in VASP, 4 runs (97 to 102 atoms): 720 to 1,054 s each on 16 vCPUs (AMD EPYC).", "r²SCAN+rVV10 force constants in VASP, 4 runs (97 to 102 atoms): 371 to 606 s each on 16 vCPUs (AMD EPYC, Intel Xeon).", "r²SCAN+rVV10 elastic constants in VASP, 6 runs (97 to 102 atoms): 476 to 952 s each on 16 vCPUs (AMD EPYC, Intel Xeon).", "HSE06 levels in VASP, 4 runs (97 to 102 atoms): 89 to 146 s each on 16 vCPUs (AMD EPYC).", "r²SCAN optical spectrum in VASP, 4 runs (97 to 102 atoms): 361 to 949 s each on 16 vCPUs (AMD EPYC)."]}